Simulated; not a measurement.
{"fragment": "CH3CH2OH", "formula": "C2H6O", "covered_by": "CH2CHCH2*, 3 in the cell, or 2.9 a nm²", "face": "Ru(0001)", "about": "Part of a network of reactions for the thermal atomic layer deposition of Ru on itself. The slab was cut from the crystal at rev-vdW-DF2's lattice (a = 2.711, c = 4.276 Å), and is 6.4 Å thick, with its lowest 50% of atoms held. In rev-vdW-DF2's tests of this slab with Cl, CO and an adatom, a finer k-mesh than the energies' moved an energy of adsorption by up to 0.01 eV (0.5%), a wider cell (where the site was the same) by 0.01 eV (0.6%), and more held layers by 0.07 eV (3.3%), where the percentages are of those energies' mean size.", "method": "Plane-wave PAW DFT in our DFT code. rev-vdW-DF2 made the structures and vibrations, from starts that learned potentials proposed, and r²SCAN+rVV10, optB88-vdW and RPBE are single points on those structures. optB88-vdW is close kin to rev-vdW-DF2, so their agreement shows little. RPBE has no dispersion, so it binds large fragments too weakly, to the slab and to each other. A star marks what is adsorbed. Energies are electronic, with no zero-point energy unless they say so. PET-MAD ran with D3 dispersion. The slab is Ru64, with its lowest 32 atoms held, in a cell of 1.02 nm² by 25 Å, with a dipole correction. Its k-mesh is 2×2 shifted for structures and 3×3 shifted for energies, which are extrapolated from a Gaussian smearing of 0.2 eV. Each energy had a search for lower electronic states. rev-vdW-DF2's also tested for a magnet, and the other methods have spin only where it found one. In a bond or a structure the slab's atoms are marked (s) and the layer's (l), and z is from the slab's highest atom under the layer alone. Atoms count as bonded within 1.22 times the sum of their covalent radii plus 0.1 Å, and hollows of different stacking aren't told apart. Wavenumbers are with the slab held still, so by the reduced mass the stretch of a bond to one of its atoms is too low, by up to about half where that atom is much the lighter. The layer is held still too, so the stretch of a heavy atom's bond to one of its light atoms can be several times too low. The layer's copies are spectators, and whatever the equation names is added to them. Every structure has that same count, which stay whole on the slab but are arranged anew, and its energy is taken against the layer alone, as its own search arranged it, which needn't be the lowest way. What is added can squeeze the spectators into the rest of a small cell, which can cost more than on a wide face at this coverage. Only a metal atom that is added, bare or in a complex, may bond to spectators, and not if one of its ligands is their like. Any other bond to one counts as another species, and so as another step. Whether such a layer would form, or last at a process's temperature, isn't tested here.", "the_layer_alone_in_rev-vdW-DF2": {"copies_by_their_bonds": {"C to 1 Ru (×3)": 2, "C to 1 Ru; C to 2 Ru (×2)": 1}}, "known_errors": ["Against 9 binding energies of H, O and small molecules on Ru, Rh and Ir, derived from measurements, the mean absolute error was 0.33 eV (29% of the mean size) in rev-vdW-DF2, 0.49 (43%) in r²SCAN+rVV10, 0.33 (29%) in optB88-vdW and 0.29 (25%) in RPBE. In rev-vdW-DF2, all of them were too strong. RPBE's error is mostly that of NH₃ and two alkanes, which it binds too weakly or not at all. In rev-vdW-DF2, 7 differences between them of over 0.2 eV (0.61 on average) were 25% off, and 100% had the right sign. So rev-vdW-DF2 missed our pass mark (0.2 eV and 25%, with differences under 50% off and 85% right in sign). Trends between faces are barely tested. No measured case had a halogen, a precursor or a large ligand, or was on Mo or a compound.", "That check is of clean faces. Among spectators only two values were checked, water's binding among O on Ru and CO's barrier to burning among O on Rh (with 0.44 of a layer, against the measured 0.5), and the mean absolute error was 0.18 eV (20% of the mean size) in rev-vdW-DF2, 0.33 (37%) in r²SCAN+rVV10, 0.18 (21%) in optB88-vdW and 0.27 (30%) in RPBE. These are too few for a pass.", "A lower arrangement may exist. A fragment that is no step's reactant has seldom had such a start.", "Of 161 random states and tops on covered faces, a search twice as long from another seed found one lower by over 0.1 eV for 29 (18%), by 1.12 eV at most, and only a higher one for 25. It found one for 1 of the 2 that had none.", "In 14 random cases with no spin in the narrower cells, VASP's r²SCAN+rVV10 gave the saddles' heights over their two ends within 0.008 eV of this program's on average (1.0% of their mean size), and 0.04 eV at worst."], "search": "The learned potential PET-MAD relaxed 72 starts, and then 32 changes to the lowest. Another learned potential relaxed the lowest again. DFT relaxed 5 of the proposed structures.", "reaction": "CH3CH2OH(g) → CH3CH2OH*", "its_energy_eV": {"covered": {"rev-vdW-DF2": -0.61, "r²SCAN+rVV10": -0.76, "optB88-vdW": -0.69, "RPBE": 0.32, "range": "1.08 eV, 182% of their mean size (0.15 eV without RPBE)", "signs": "differ, but only by RPBE's"}, "clean": {"rev-vdW-DF2": -0.83, "r²SCAN+rVV10": -1.02, "optB88-vdW": -0.88, "RPBE": -0.03}}, "rise_from_the_clean_face_eV": {"rev-vdW-DF2": 0.22, "r²SCAN+rVV10": 0.26, "optB88-vdW": 0.19, "RPBE": 0.35, "range": "0.16 eV, 63% of their mean size (0.07 eV without RPBE)", "signs": "agree"}, "in_rev-vdW-DF2": {"bonded": "no bond to the slab", "bonded_on_the_clean_face": "O to 1 Ru", "bonds_to_the_slab_Å": "none, and the nearest contact is 2.40 Å", "own_bonds_Å": {"C1–H2": 1.1, "C1–H3": 1.1, "C1–H4": 1.1, "C1–C5": 1.51, "C5–H6": 1.1, "C5–H7": 1.11, "C5–O8": 1.45, "O8–H9": 0.99}, "bader_charge_e": -0.04, "bader_charges_e": {"C1": 0.02, "H2": -0.0, "H3": 0.01, "H4": 0.01, "C5": 0.46, "H6": 0.01, "H7": -0.0, "O8": -1.06, "H9": 0.52}, "work_function_eV": {"the_layer_alone": 3.92, "with_it": 3.63}, "wavenumbers_cm-1": "39 54 83 108 140 171 269 426 526 777 849 1007 1029 1098 1223 1282 1337 1356 1425 1433 1446 2796 2933 2976 3002 3015 3250", "to_the_nearest_spectators_Å": ["H7–H(l) 2.37", "O8–H(l) 2.40", "H6–H(l) 2.54"], "structure_Å": "C1 0.00 0.00 4.22; H2 -0.74 -0.68 3.77; H3 -0.52 0.70 4.88; H4 0.69 -0.61 4.82; C5 0.76 0.74 3.13; H6 1.53 1.41 3.55; H7 1.27 0.02 2.45; O8 -0.11 1.59 2.36; H9 -0.91 1.06 2.08; H(l) 2.75 -1.82 2.51; H(l) 0.56 3.88 2.48; H(l) 3.53 1.45 1.99"}, "notes": ["CH3CH2OH* is bound differently on the clean face (O to 1 Ru), so the two faces' values are of unlike states."], "run_times": ["a search for a fragment's layers with the learned potential PET-MAD (136 atoms): 3,846 s on 16 vCPUs (AMD EPYC).", "anneals by molecular dynamics, and relaxations with a learned potential, and not DFT (88 atoms): 125 s on one shared H100.", "relaxations with a learned potential, and not DFT, 2 runs (88 to 97 atoms): 1 to 2 s each on one shared H100.", "rev-vdW-DF2 relaxation of a slab in our DFT code, 9 runs (88 to 97 atoms): 64 to 536 s each on 16 vCPUs (AMD EPYC, Intel Xeon).", "rev-vdW-DF2 single point on a slab in our DFT code, with a search for lower electronic states, 3 runs (88 to 97 atoms): 24 to 558 s each on 16 vCPUs (AMD EPYC, Intel Xeon).", "a search for a fragment's poses with the learned potential PET-MAD (73 atoms): 153 s on 16 vCPUs (AMD EPYC).", "a search for a fragment's poses among spectators with the learned potential PET-MAD (97 atoms): 516 s on 16 vCPUs (AMD EPYC).", "r²SCAN+rVV10 single point on a slab in our DFT code, with a search for lower electronic states, 2 runs (88 to 97 atoms): 149 to 158 s each on 16 vCPUs (AMD EPYC).", "optB88-vdW single point on a slab in our DFT code, with a search for lower electronic states, 2 runs (88 to 97 atoms): 52 to 54 s each on 16 vCPUs (AMD EPYC).", "RPBE single point on a slab in our DFT code, with a search for lower electronic states, 2 runs (88 to 97 atoms): 42 to 150 s each on 16 vCPUs (AMD EPYC, Intel Xeon).", "rev-vdW-DF2 force constants of an adsorbate by finite differences in our DFT code, 2 runs (97 atoms): 523 to 700 s each on 16 vCPUs (Intel Xeon)."]}